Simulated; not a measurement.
{"formula": "MgAg2Zn3", "space_group": "Fmmm", "property": "orbital make-up of the electronic states", "method": {"name": "r²SCAN, with Löwdin's projections of the states", "program": "our DFT code", "known_error": "In our tests on 61 crystals, our DFT code and VASP agreed within 0.05 eV on a centre and 1 point on a share nine times in ten, but another choice of orbitals often changes a share by 10 to 60% of itself, and typically moves a centre by 0.1 eV, or by 0.3 for an early metal's d and 0.7 for a metal's p."}, "notes": ["Our DFT code projects the states on free atoms' orbitals, made orthogonal by Löwdin's method, and our own script averages over energy, so counts and shares are approximate.", "A shell's centre is the mean energy of the middle 80% of its filled states, over all its element's atoms, and its marks are the means around their 10% and 90% points. Its count includes its share of the bonds, so a formally empty shell has one too.", "In our tests against measurement (in arXiv:1505.05245 and arXiv:2007.11150), r²SCAN put the d states of Zn and Cd 1.6 to 3.2 eV too high.", "Energies are from the Fermi level, and states are counted down to −12 eV, or −17 for Zn 3d. A shell may have gaps between its marks, so its centre is a mean and needn't be a level. Weight in a distant band can pull a mark far out, and the centre too.", "Densities of states are of both spins, and are converged to about 5%, except beside narrow peaks and in dips. Those at the Fermi level are averaged over about 0.1 eV, so beside a steep edge they take in its tail."], "caution": "Some of these results are doubtful; see the notes after them.", "structure": {"cell": {"a": 5.539, "b": 8.925, "c": 15.548}, "sites": [["Mg", "8i", 0, 0, 0.1674], ["Ag", "8f", 0.25, 0.25, 0.25], ["Ag", "8g", 0.2484, 0, 0], ["Zn", "8i", 0, 0, 0.3375], ["Zn", "16m", 0, 0.2402, 0.4188]], "relaxed_in": "r²SCAN", "starting_structure": "a calculated one from the Alexandria database"}, "values": {"filled_shells": {"Ag 4d": {"electrons_per_atom": 9.9, "centre_eV": -5.48, "lower_mark_eV": -6.6, "upper_mark_eV": -4.5}, "Zn 3d": {"electrons_per_atom": 10.0, "centre_eV": -8.03, "lower_mark_eV": -8.4, "upper_mark_eV": -7.5}}, "states_at_the_fermi_level_per_eV_per_atom": 0.21, "mean_states_per_eV_per_atom_in_ranges_from_the_fermi_level": {"−1.5 to 0 eV": 0.24, "−0.3 to 0 eV": 0.21, "0 to 0.3 eV": 0.22, "0 to 1.5 eV": 0.26}, "shares_at_the_fermi_level_percent": {"Ag 4d": 5, "Zn 3d": 1, "the rest": 94}, "states_at_the_fermi_level_per_eV_per_atom_of_its_element": {"Ag 4d": 0.031, "Zn 3d": 0.004}}, "ground_state": {"method": "r²SCAN", "program": "our DFT code", "energy_above_hull_meV_per_atom": 95, "magnetic_order": "none"}, "notes_on_the_results": {"notes": ["Within 1.5 eV of the Fermi level the density of states, per eV and atom and averaged over about 0.1 eV, is highest (0.32) at the lower end of that range. Within 1.5 eV of the Fermi level it is lowest (0.19) at −0.30 eV.", "The rest of the states lies in shells that aren't named, such as most elements' outer s, or in no orbital, as between the atoms. At the Fermi level it is so large that the named shells are a poor description. Most metals' empty p shells aren't projected on, so their neighbours' counts and shares take in part of that weight."]}, "run_times": {"this_property": ["Our DFT code, r²SCAN single point with density of states (12 atoms, 8×8×8 k-mesh, 15×15×15 k-mesh for the density of states): 91 s on 16 vCPUs (Intel Xeon)."]}}